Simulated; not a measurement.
{"formula": "ErBiW2O9", "space_group": "Pnma", "property": "relaxed structure and ground state", "method": {"name": "r²SCAN", "program": "VASP 6.6.1", "in_general": "The crystal is relaxed with density functional theory in VASP, a plane-wave PAW code, using r²SCAN, a meta-GGA functional, with spin. DFT starts from a learned potential's guess (PET-MAD or PET-OMat) where that lies near the starting structure, and from the starting structure too where the guess goes far. A few collinear magnetic orders are tried wherever a moment survives, and the relaxation keeps the starting symmetry unless such an order lowers it. All this is at 0 K, for perfectly ordered crystals, without zero-point energy, spin–orbit coupling, a Hubbard U or long-range dispersion forces. VASP gives the energies, forces and stresses, and our own optimiser moves the atoms and the cell, with the stress corrected for the finite cutoff.", "caveats": ["Holding 4f in the core leaves false steps in formation energy. Beyond La's own error against measurement, our sesquioxides in plain r²SCAN are bound too weakly by 0.4 eV for each Pr, 0.2 for Nd and 0.1 for Sm, Gd or Lu, and too strongly by 0.1 for Tb to Er and 0.25 for Tm.", "The steps are smaller in halides and alloys. The energy above competing phases mostly cancels these steps. A frozen 4f shell overstates the lanthanides' contraction. In our r²SCAN tests against measured cells, insulators' volumes were typically 2% too large with Pr or Nd and 1 to 2% too small with Dy to Tm, against 0.5% too large with Y, La or Lu.", "Spin–orbit coupling, which is left out, may narrow this gap. In our tests on 266 insulators with bismuth, pooled over methods from PBE and r²SCAN to hybrids and G₀W₀, it took 0.45 eV off the gap in the median, and up to 1.7.", "Our PAW files hold the 4f electrons of Er in the core, as those of a trivalent ion, so its 4f moments and levels are left out unless a method treats that shell by name."]}, "notes": ["Er is calculated as trivalent, with its 4f electrons held in the core, so their moment and levels are left out.", "Holding 4f in the core leaves false steps in formation energy. Beyond La's own error against measurement, our sesquioxides in plain r²SCAN are bound too weakly by 0.4 eV for each Pr, 0.2 for Nd and 0.1 for Sm, Gd or Lu, and too strongly by 0.1 for Tb to Er and 0.25 for Tm. The steps are smaller in halides and alloys. The energy above competing phases mostly cancels these steps. A frozen 4f shell overstates the lanthanides' contraction. In our r²SCAN tests against measured cells, insulators' volumes were typically 2% too large with Pr or Nd and 1 to 2% too small with Dy to Tm, against 0.5% too large with Y, La or Lu."], "values": {"volume_Å3_per_atom": 13.58, "density_g_per_cm3": 8.35, "band_gap_eV": 3.22, "least_direct_gap_eV": 3.48, "magnetic_order_without_4f_moments": "none"}, "structure": {"cell": {"a": 31.889, "b": 5.633, "c": 3.93}, "sites": [["Er", "4c", 0.1678, 0.25, 0.2375], ["Bi", "4c", 0.0277, 0.25, 0.7847], ["W", "4c", 0.2936, 0.25, 0.2947], ["W", "4c", 0.4199, 0.25, 0.7895], ["O", "4c", 0.2385, 0.25, 0.2294], ["O", "4c", 0.2975, 0.25, 0.7489], ["O", "4c", 0.4261, 0.25, 0.2462], ["O", "8d", 0.0292, 0.5213, 0.2391], ["O", "8d", 0.1142, 0.5011, 0.237], ["O", "8d", 0.1788, 0.0283, 0.7329]], "relaxed_in": "r²SCAN", "starting_structure": "a calculated one from the Materials Project", "before_relaxation": {"space_group": "Pnma", "cell": {"a": 32.713, "b": 5.749, "c": 3.916}, "sites": [["Er", "4c", 0.1672, 0.25, 0.2399], ["Bi", "4c", 0.0267, 0.25, 0.7732], ["W", "4c", 0.2934, 0.25, 0.2684], ["W", "4c", 0.42, 0.25, 0.7629], ["O", "4c", 0.2382, 0.25, 0.2359], ["O", "4c", 0.2977, 0.25, 0.7479], ["O", "4c", 0.4267, 0.25, 0.2486], ["O", "8d", 0.0294, 0.5198, 0.2442], ["O", "8d", 0.1143, 0.5002, 0.2429], ["O", "8d", 0.1787, 0.0309, 0.7379]]}}, "notes_on_the_results": {"notes": ["Relaxed ErBiW₂O₉: space group Pnma, 52 atoms in the primitive cell, 13.58 Å³ per atom, 8.35 g/cm³", "Neighbours: Er has 7 O at 2.22 to 2.37 Å [2 more O at 3.03 Å]. Bi has 6 O (2 at 2.23, 2 at 2.35 and 2 at 2.63 Å). W1 has 5 O (4 at 1.78 to 1.81 and 1 at 2.15 Å) [WO₅ trigonal bipyramid]. W2 has 6 O (3 at 1.79 to 1.81 and 3 at 2.08 to 2.14 Å) [WO₆ octahedron, uneven bonds, angles 77 to 103°]. O1 and O5 have 1 W at 1.78 to 1.79 Å and 1 Er at 2.22 to 2.26 Å. O2 and O3 have 2 W (1 at 1.79 to 1.81 and 1 at 2.14 to 2.15 Å) (168 to 173° apart). O4 has 1 W at 2.08 Å and 3 Bi (1 at 2.23, 1 at 2.35 and 1 at 2.63 Å). O6 has 1 W at 1.81 Å and 2 Er at 2.34 and 2.37 Å. The shortest Bi–W distance is 3.45 Å, Er–W 3.53 Å, Bi–Bi 3.73 Å, Er–Er 3.93 Å and W–W 3.93 Å.", "Formation energy: −2.520 eV per atom, from hcp Er (space group P6_3/mmc; taken without spin, though weak 5d moments would lower it by about 20 meV per atom), rhombohedral Bi (space group R-3m), bcc W (space group Im-3m) and O₂ molecules.", "Magnetism: no moments survive from a start with parallel spins. Er's 4f moment is left out, since its 4f electrons are held in the core.", "Band gap (r²SCAN): 3.22 eV, indirect, from a point near k = (0, 0.4, 0.5) to Γ. The least direct gap is 3.48 eV, at a point near k = (0, 0.23, 0). Spin–orbit coupling, which is left out, may narrow this gap. In our tests on 266 insulators with bismuth, pooled over methods from PBE and r²SCAN to hybrids and G₀W₀, it took 0.45 eV off the gap in the median, and up to 1.7. Here k is in the reciprocal axes of the conventional cell."]}, "run_times": {"this_calculation": ["The learned potential PET-OMat, first guess at the structure, which DFT may not use (52 atoms): 13 s on 4 vCPUs (AMD EPYC).", "VASP, r²SCAN single point, 2 runs (52 atoms): 23 min (36 k-points) and 25 min (18 k-points, spin-polarised, light settings) on 16 vCPUs (AMD EPYC).", "The learned potential PET-OMat, finite-difference Hessian to precondition DFT's relaxation (52 atoms): 18 s on 4 vCPUs (AMD EPYC).", "VASP, r²SCAN relaxation (52 atoms, 18 k-points, 10 steps): 2.5 h on 16 vCPUs (AMD EPYC).", "VASP, r²SCAN single point with band energies (52 atoms, 20 k-points, bands at 99 k-points): 2.1 h on 16 vCPUs (AMD EPYC).", "Together these used 87 vCPU-hours."]}}